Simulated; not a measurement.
{"formula": "Ca2HfTiAs4", "space_group": "P2/m", "property": "plasma frequency and Fermi velocity", "method": {"name": "r²SCAN", "program": "The DFT code and BoltzTraP2 26.3.1", "known_error": "In our tests on 28 metals, its plasma frequencies missed the measured ones by 13% in the median and were mostly too high, most of all in the magnets Fe and FeSn, at 1.7 and 2.6 times the measured."}, "notes": ["BoltzTraP2 interpolated the bands from 6604 irreducible k-points. The sums over the Fermi surface are at 300 K, without spin–orbit coupling. The plasma frequency is Drude's, unscreened. All electrons are taken to have one mean free path λ, which isn't calculated. Correlations that make electrons heavier are left out."], "values": {"plasma_frequency_eV": 2.07, "rms_fermi_velocity_1e5_m_per_s": 4.78, "resistivity_times_mean_free_path_1e-16_ohm_m2": 57.1, "lowest_plasma_frequency_eV": 1.78, "highest_plasma_frequency_eV": 2.31, "resistivity_times_mean_free_path_along_best_axis_1e-16_ohm_m2": 46.7, "resistivity_times_mean_free_path_along_worst_axis_1e-16_ohm_m2": 73.2}, "structure": {"cell": {"a": 6.728, "b": 3.886, "c": 7.099, "beta": 108.43}, "sites": [["Ca", "1a", 0, 0, 0], ["Ca", "1e", 0.5, 0.5, 0], ["Hf", "1f", 0, 0.5, 0.5], ["Ti", "1g", 0.5, 0, 0.5], ["As", "2m", 0.2466, 0, 0.721], ["As", "2n", 0.2677, 0.5, 0.2838]], "relaxed_in": "r²SCAN", "starting_structure": "a calculated one from the Alexandria database"}, "ground_state": {"method": "r²SCAN", "program": "dft", "energy_above_hull_meV_per_atom": 8, "magnetic_order": "none"}, "notes_on_the_results": {"notes": ["The plasma frequency is 2.31 eV at 9° from a, 2.07 along b and 1.78 at 9° from the normal to the ab plane, with a root mean square of 2.07. On their own k-mesh, these sums have 0.16 states per eV and atom at the Fermi level.", "The resistivity times λ is 46.7 × 10⁻¹⁶ Ω m² at 10° from a, 57.1 along b and 73.2 at 10° from the normal to the ab plane, with a harmonic mean of 57.1."]}, "run_times": {"this_property": ["r²SCAN single point with band energies, 11 runs (8 atoms, 250 k-points): from 10 s (bands at 121 k-points) to 50 s (bands at 2,403 k-points) on 16 vCPUs, summing to 4.4 min.", "BoltzTraP2, band interpolation and Boltzmann transport, 4 runs (8 atoms, 5 bands): from 3 s (121 irreducible k-points) to 25 s (2,403 irreducible k-points) on 4 vCPUs (AMD EPYC), summing to 37 s.", "BoltzTraP2, band interpolation and Boltzmann transport (8 atoms, 5 bands, 6,604 irreducible k-points): 3.2 min on 32 vCPUs (AMD EPYC).", "Together these used 2.9 vCPU-hours."]}}